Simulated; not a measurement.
{"formula": "KNiIO6", "space_group": "P312", "property": "Seebeck coefficient against doping and temperature", "of": {"carriers": "holes"}, "method": {"name": "Boltzmann equation at a constant relaxation time, on r²SCAN's bands with spin–orbit coupling", "program": "The DFT code and BoltzTraP2 26.3.1", "known_error": "In our only tests with gaps over 1 eV in r²SCAN, on three oxides and TiCoSb, whose gaps reach 2.2 eV, it fell short of all 14 measured coefficients, typically by a third."}, "notes": ["BoltzTraP2 interpolated the bands from 62 k-points that symmetry leaves distinct, and misses further points near the edges by about 1 meV.", "Each mass is that of one parabolic band with as many holes and the same conductivity or Seebeck coefficient.", "The values without an axis are for grains of all orientations side by side.", "While one sign of carrier conducts, the coefficient depends on how the relaxation time changes with energy, and not on its length. The second set of values has scattering in proportion to the density of states, which in doped crystals missed measurements by more, nearly always falling short, and sometimes had the wrong sign.", "Doping only moves the Fermi level in the static crystal's bands, which is crude at 10²¹ per cm³. Phonon drag and polarons are left out, and whether the crystal can be so doped or so heated isn't calculated.", "The remaining notes are on the crystal's structure and ground state.", "The gap in r²SCAN is typically 20 to 30% too narrow, by our tests."], "caution": "Some of these results are doubtful; see the notes after them.", "values": {"net_doping_per_cm3": [1e+18, 1e+19, 1e+20, 1e+21], "seebeck_coefficient_microvolt_per_K": {"300 K": [721, 523, 328, 149], "600 K": [798, 600, 402, 206], "900 K": [825, 633, 434, 236]}, "seebeck_coefficient_with_scattering_by_density_of_states_microvolt_per_K": {"300 K": [641, 443, 249, 82], "600 K": [748, 550, 352, 165], "900 K": [796, 603, 405, 212]}, "seebeck_coefficient_by_axis_microvolt_per_K": {"a": {"300 K": [725, 526, 331, 150], "600 K": [799, 601, 403, 207], "900 K": [826, 633, 434, 236]}, "c": {"300 K": [676, 478, 284, 119], "600 K": [774, 576, 378, 187], "900 K": [824, 630, 432, 238]}}, "conductivity_over_relaxation_time_1e18_per_ohm_m_s": {"300 K": [0.0047, 0.047, 0.46, 4.0], "600 K": [0.0029, 0.029, 0.29, 2.6], "900 K": [0.0021, 0.021, 0.21, 1.9]}, "conductivity_over_relaxation_time_by_axis_1e18_per_ohm_m_s": {"a": {"300 K": [0.0066, 0.066, 0.65, 5.6], "600 K": [0.0042, 0.042, 0.41, 3.7], "900 K": [0.003, 0.03, 0.29, 2.8]}, "c": {"300 K": [0.00096, 0.0095, 0.09, 0.61], "600 K": [0.00045, 0.0045, 0.044, 0.37], "900 K": [0.0003, 0.003, 0.03, 0.27]}}, "undoped_seebeck_coefficient_microvolt_per_K": {"900 K": -290}, "undoped_seebeck_coefficient_with_scattering_by_density_of_states_microvolt_per_K": {"900 K": -294}, "undoped_seebeck_coefficient_by_axis_microvolt_per_K": {"a": {"900 K": -297}, "c": {"900 K": -125}}, "undoped_conductivity_over_relaxation_time_1e18_per_ohm_m_s": {"900 K": 0.00022}, "undoped_conductivity_over_relaxation_time_by_axis_1e18_per_ohm_m_s": {"a": {"900 K": 0.00032}, "c": {"900 K": 2.7e-05}}, "undoped_carriers_of_each_sign_per_cm3": {"900 K": 3.9e+16}, "fermi_level_below_the_valence_band_top_eV": {"300 K": [-0.15, -0.09, -0.03, 0.04], "600 K": [-0.38, -0.26, -0.14, -0.01], "900 K": [-0.62, -0.44, -0.26, -0.07]}, "conductivity_mass_in_electron_masses": {"300 K": [6.0, 6.0, 6.1, 7.1], "600 K": [9.6, 9.7, 9.8, 11], "900 K": [14, 14, 14, 15]}, "seebeck_mass_in_electron_masses": {"300 K": [5.8, 5.8, 5.9, 6.0], "600 K": [5.3, 5.3, 5.3, 5.0], "900 K": [4.6, 4.6, 4.5, 4.4]}, "highest_power_factor_over_relaxation_time_1e10_W_per_m_K2_s": {"300 K": 8.9, "600 K": 11, "900 K": 11}, "doping_at_that_power_factor_per_cm3": {"300 K": 8e+20, "600 K": 1e+21, "900 K": 1e+21}, "seebeck_coefficient_at_that_power_factor_microvolt_per_K": {"300 K": 165, "600 K": 206, "900 K": 236}, "gap_of_these_bands_eV": 1.74}, "structure": {"cell": {"a": 4.954, "c": 6.076}, "sites": [["K", "1a", 0, 0, 0], ["Ni", "1d", "1/3", "2/3", 0.5], ["I", "1f", "2/3", "1/3", 0.5], ["O", "6l", 0.0028, 0.3769, 0.6733]], "relaxed_in": "r²SCAN", "starting_structure": "a calculated one from the Materials Project"}, "ground_state": {"method": "r²SCAN", "program": "dft", "energy_above_hull_meV_per_atom": 0, "magnetic_order": "none"}, "notes_on_the_results": {"notes": ["The holes are so heavy that they may hop rather than move in bands, which the calculation assumes.", "The bands have a gap of 1.74 eV, against a gap of 1.77 eV without spin–orbit coupling.", "Within 0.3 eV of their top, the valence bands have maxima at K (2 valleys, in one spin–orbit branch), at a point near k = (0.67, −0.33, 0.02) (2 valleys, in one spin–orbit branch, 0.06 eV lower) and at a point near k = (0.33, 0.33, 0.32) (2 valleys, 0.25 eV lower). Here k is in the reciprocal axes of the conventional cell. Valleys with a barrier of under 15 meV between them count as one. Where the coupling parts the spins, a valley that is named for a point may lie beside it.", "The undoped values hang on the gap, and the coefficient above all on the assumption that electrons and holes have the same relaxation time. At 900 K they hold only for a perfect crystal, since a real one's defects can outnumber so few carriers. At 900 K the coefficient can be tens of μV/K off, since the sums count no state over 18 kT from the Fermi level. At 300 and 600 K the gap is too wide for the sums to give them.", "The highest power factor is sought among the dopings of 10¹⁷ to 10²¹ per cm³ that give the coefficient the carriers' own sign, and leave the Fermi level within 0.5 eV of the gap. At 600 and 900 K it is still rising at one of those limits."]}, "run_times": {"this_property": ["r²SCAN+SOC single point with band energies, 2 runs (9 atoms, 81 k-points): 12 s (bands at 40 k-points) and 24 s (bands at 46 k-points) on 16 vCPUs (Intel Xeon).", "BoltzTraP2, band interpolation and Boltzmann transport (9 atoms, 18 bands, 62 irreducible k-points): 7 s on 4 vCPUs (AMD EPYC).", "BoltzTraP2, band interpolation and search for valleys (9 atoms, 18 bands, 62 irreducible k-points): 2 s on 4 vCPUs (AMD EPYC).", "Together these used 10 vCPU-minutes."]}}